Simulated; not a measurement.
{"formula": "PbGa2UCl8", "space_group": "P2/m", "property": "Bader charges", "method": {"name": "r²SCAN+rVV10, with Bader's analysis of the density", "program": "our DFT code", "known_error": "In our tests on over 100 crystals, our DFT code's and VASP's mean charges of an element differed by 0.01 e in the median, and by about 0.3 e at most, in perchlorates, where our DFT code's match a calculation with all the electrons."}, "notes": ["Sites are numbered by element in the order of the structure's list, and are given only where an element's atoms differ by 0.05 e or more.", "A Bader charge is not an oxidation state: in a salt it's usually smaller, and in an alloy it also counts how the atoms share the space.", "Our own script averages the atoms' charges, and gives any maximum of the density on a bond between two like atoms of a non-metal or metalloid to those atoms.", "The values leave out spin–orbit coupling.", "The remaining notes are on the crystal's structure and ground state.", "A partly filled 5f shell has several states in r²SCAN, and a calculation can end in one that is up to 0.1 eV per atom above the lowest, with another gap and another ranking of the magnetic orders. In our tests against measurement, r²SCAN bound uranium's fluorides and chlorides too strongly, by 0.06 to 0.24 eV per atom, and most at its highest valences.", "The ground state's moments on uranium are the spins alone, without the orbital moments that spin–orbit coupling brings. The real moments on uranium, and their order, may be quite different, or they may vanish.", "r²SCAN puts the filled 5f levels of uranium too high and the empty ones too low, so the real gap may be much wider than r²SCAN's, as it was by 1.5 to 2 eV in our tests of three dioxides.", "With spin–orbit coupling a gap in r²SCAN+rVV10 is usually too narrow, so it needn't be nearer the real one than the gap without.", "r²SCAN+rVV10 can choose the wrong magnetic order, or give one to a crystal that really has none."], "caution": "The crystal's structure or ground state is in some doubt; see the notes after the results.", "values": {"mean_charges_e": {"Pb": 1.36, "Ga": 0.78, "U": 2.39, "Cl": -0.66}, "charges_of_unlike_sites_e": {"Cl1": -0.69, "Cl2": -0.63, "Cl3": -0.67}, "mean_basin_volumes_Å3": {"Pb": 24.8, "Ga": 24.4, "U": 19.2, "Cl": 32.8}}, "structure": {"cell": {"a": 6.919, "b": 8.596, "c": 6.185, "beta": 94.67}, "sites": [["Pb", "1a", 0, 0, 0], ["Ga", "2l", 0.5, 0.2332, 0.5], ["U", "1b", 0, 0.5, 0], ["Cl", "2m", 0.2459, 0, 0.3937], ["Cl", "2n", 0.2061, 0.5, 0.3625], ["Cl", "4o", 0.2299, 0.2688, 0.8823]], "relaxed_in": "r²SCAN+rVV10", "starting_structure": "a calculated one from the Alexandria database"}, "ground_state": {"method": "r²SCAN+rVV10", "program": "our DFT code", "energy_above_hull_meV_per_atom": 140, "magnetic_order": "ferromagnetic", "kind_of_order_is_decided_in_this_method": false}, "notes_on_the_results": {"notes": ["The basins leave out 3% of the cell, where the density is under 0.001 electrons per bohr³.", "The remaining notes are on the crystal's structure and ground state.", "The crystal's relaxation moved far from the starting structure.", "The magnetic order is undecided, since the lowest states are too close to rank with confidence.", "The magnetic order is in doubt, since the runs that ranked the orders may have filled the orbitals differently."]}, "run_times": {"this_property": ["Our DFT code, r²SCAN+rVV10 single point with Bader charges (12 atoms, 96 k-points, spin-polarised): 51 s on 16 vCPUs (Intel Xeon)."]}}